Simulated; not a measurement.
{"formula": "RbKNpO4", "space_group": "I4mm", "property": "magnetic ground state among collinear orders", "method": {"name": "r²SCAN+U (U = 1 eV on Np)", "program": "dft", "known_error": "Our tests don't give its error for the magnetic order of a compound of Np or Pu, and it can choose the wrong order, or give one to a crystal that really has none."}, "notes": ["The moments are spins alone, and a site's is that within a sphere whose radius is about 0.4 of its atom's shortest bond.", "A label such as O1 counts that element's sites, in the structure's order.", "The values with spin–orbit coupling rest on a further run, with no atom moved and the spins started along c. All the others leave it out. A small change in an actinide's spin doesn't show that the coupling matters little.", "The moments on neptunium are the spins alone, without the orbital moment, which opposes the spin and is usually as large or larger. The real moments on neptunium, and their order, may be quite different, or they may vanish.", "With spin–orbit coupling a gap in r²SCAN+U is usually too narrow, so it needn't be nearer the real one than the gap without."], "caution": "Some of these results are doubtful; see the notes after them.", "structure": {"cell": {"a": 4.327, "c": 13.533}, "sites": [["Rb", "2a", 0, 0, 0], ["K", "2a", 0, 0, 0.3003], ["Np", "2a", 0, 0, 0.6539], ["O", "2a", 0, 0, 0.5131], ["O", "2a", 0, 0, 0.7942], ["O", "4b", 0, 0.5, 0.1556]], "relaxed_in": "r²SCAN+U (U = 1 eV on Np)", "starting_structure": "a calculated one from the Alexandria database"}, "values": {"magnetic_order": "antiferromagnetic", "kind_of_order_is_decided_in_this_method": true, "net_moment_μB_per_formula_unit": 0.0, "site_moments_μB": {"Np": [0.95, -0.95], "O1": [0.05, -0.05], "O2": [0.05, -0.05]}, "with_spin_orbit": {"sizes_of_spin_moments_μB": {"Np": 0.9}}, "without_it_on_the_same_k_points": {"sizes_of_spin_moments_μB": {"Np": 0.95}}, "list_of_orders": [{"order": "the ground state's order (spins opposed in all of the Np–Np pairs at 4.33 Å and half at 7.43 Å)", "energy_meV_per_magnetic_atom": -14.4}, {"order": "spins opposed in half of the Np–Np pairs at 4.33 Å and half at 7.43 Å", "energy_meV_per_magnetic_atom": -7.2}, {"order": "spins opposed in none of the Np–Np pairs at 4.33 Å and all at 7.43 Å", "energy_meV_per_magnetic_atom": -0.1}, {"order": "parallel spins", "energy_meV_per_magnetic_atom": 0}]}, "ground_state": {"method": "r²SCAN+U", "program": "dft", "energy_above_hull_meV_per_atom": 4}, "notes_on_the_results": {"notes": ["By their coarse meshes of k-points, the list's energies can be several meV off.", "Spins are opposed in all of the Np–Np pairs at 4.33 Å and in none at 6.12 Å. The spins form alternating (110) layers, 3.1 Å apart. The pairs that O bridges at over 140° are Np–O–Np at 4.33 Å (179°), all opposed.", "This is the lowest state found from five collinear starts. The list's distances and energies, per Np, are from rougher runs with fewer k-points, on the structure relaxed from parallel spins. With the full k-points, and relaxed only where that promised a gain, this state lies 14.4 meV per Np below parallel spins. Relaxing this order promised next to no gain, so its structure is the one to which the parallel start relaxed. The list leaves out the state without moments, which lies at +897.", "The electrons with a U may settle in several states, and this is the lowest that a search found in this cell."]}}